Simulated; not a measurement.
{"formula": "FeZn3", "space_group": "Pm-3m", "property": "electric field gradients and quadrupole couplings", "method": {"name": "r²SCAN", "program": "dft", "known_error": "In our tests on 74 crystals, none a known magnet or with a U, 83 quadrupole couplings lay typically 10% from the measured ones, but small ones can be far off, and in four salts with nearly degenerate d orbitals Fe's Mössbauer splittings were mostly 1.6 to 3 times too large."}, "notes": ["The gradients are for atoms at rest. Vzz is the tensor's principal value of largest size. A coupling is the size of eQVzz/h, for the isotope's tabulated quadrupole moment Q (Stone, IAEA, INDC(NDS)-0833, 2021).", "The gradients are those of the magnetic state, whose order, uneven filling of the orbitals or slight distortion can give a site a gradient or an asymmetry that the structure's symmetry forbids. Where it makes a site's atoms differ, the largest is given. An NQR line leaves out the hyperfine field of that order, which would split it.", "The remaining notes are on the crystal's structure and ground state.", "r²SCAN puts the magnetic metals Cr, Fe and Co too low in energy beside many of their compounds, so one that has been made can seem unstable, most of all where that element is among its competing phases.", "r²SCAN can give a metal moments that are too large, or that the real one lacks, and can choose the wrong order."], "caution": "The crystal's structure or ground state is in some doubt; see the notes after the results.", "structure": {"cell": {"a": 3.734}, "sites": [["Fe", "1a", 0, 0, 0], ["Zn", "3c", 0, 0.5, 0.5]], "relaxed_in": "r²SCAN", "starting_structure": "a calculated one from the Open Quantum Materials Database"}, "values": {"sites": {"Fe": {"Vzz_1e21_V_per_m2": 0.0}, "Zn": {"Vzz_1e21_V_per_m2": 4.04, "asymmetry": 0.0, "Vzz_axis": "along ⟨100⟩", "isotope": "67Zn", "quadrupole_coupling_size_MHz": 11.9, "highest_NQR_line_MHz": 3.58}}}, "ground_state": {"method": "r²SCAN", "program": "dft", "energy_above_hull_meV_per_atom": 2, "magnetic_order": "ferromagnetic"}, "notes_on_the_results": {"notes": ["Among the atoms of Zn, Vzz lies along 3 different directions.", "The remaining notes are on the crystal's structure and ground state.", "Learned potentials relaxed some other structures of this formula and put them higher, and DFT didn't calculate them, so one may still be lower."]}, "run_times": {"this_property": ["r²SCAN single point with electric field gradients (4 atoms, 18,522 k-points, spin-polarised): 33 s on 16 vCPUs (AMD EPYC).", "r²SCAN single point with electric field gradients (4 atoms, 8,788 k-points, spin-polarised): 35 s on 4 vCPUs (AMD EPYC).", "Together these used 11 vCPU-minutes."]}}